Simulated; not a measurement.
{"formula": "VAlGe", "space_group": "P4/nmm", "property": "optical response and colour of a metal", "method": {"name": "r²SCAN", "program": "dft", "known_error": "In our tests on 21 metals, its reflectance near 633 nm missed the measured one by 4 percentage points in the median, but by 19 to 28 in copper, TiN and AuAl₂, and in an earlier test by 38 in VN."}, "notes": ["The spectrum is that of independent particles, without local fields or spin–orbit coupling. The free electrons' damping isn't calculated, but taken as 0.1 eV. The transitions between bands are smeared by 0.1 eV, and their lifetimes, which would smooth peaks and dips, are left out.", "A reflectance is a flat surface's at normal incidence, and the colour is that of its mirror reflection in daylight. They and ε are means over polarisations. The film is free-standing and has that mean ε, and the sunlight is AM1.5G. The sphere is far smaller than the wavelength, and a value for a range is a mean over photon energy. The dip is the lowest clear local minimum from 390 to 750 nm, and its place is only rough.", "The lowest plasmon is taken as the first energy at which ε₁ rises through zero with an ε₂ under 2, or under 5 if that zero is sharp. The strongest peak of energy loss can lie far higher. Over 8 eV ε₁ often grazes zero, so the plasmon can be many eV wide, and another zero could have counted. Its energy hasn't been tested against measurement."], "values": {"unscreened_plasma_energy_of_free_electrons_eV": 2.76, "least_unscreened_plasma_energy_over_polarisations_eV": 1.8, "polarisation_of_plasmon_and_onset": "across c", "lowest_plasmon_eV": 18.37, "interband_onset_eV": null, "reflectance_percent": {"450 nm": 50, "550 nm": 44, "633 nm": 49, "650 nm": 49}, "permittivity_at_633_nm": {"ε1": 11, "ε2": 19}, "dip_in_reflectance": {"wavelength_nm": 540, "reflectance_percent": 44}, "interband_ε2": {"0.5 eV": 28, "0.75 eV": 16, "1 eV": 14, "1.25 eV": 17, "1.5 eV": 17, "2 eV": 18, "3 eV": 22, "5 eV": 15}, "colour_CIELAB": {"L*": 73, "a*": 5, "b*": -4, "C*": 6}, "sunlight_absorbed_by_an_opaque_piece_percent": 52, "daylight_through_a_10_nm_film_percent": 26, "width_of_hyperbolic_range_eV": 0.0, "absorption_of_a_small_sphere_in_water_um2_per_um3": {"400 to 700 nm": 8.5, "700 to 1350 nm": 3.5}, "mean_interband_ε2_from_800_to_2500_nm": 17}, "structure": {"origin_choice": 2, "cell": {"a": 3.855, "c": 6.202}, "sites": [["V", "2a", 0.75, 0.25, 0], ["Al", "2c", 0.25, 0.25, 0.309], ["Ge", "2c", 0.25, 0.25, 0.7153]], "relaxed_in": "r²SCAN", "starting_structure": "a guess, made by putting other elements into another crystal's structure, and relaxing or resizing it with learned potentials"}, "ground_state": {"method": "r²SCAN", "program": "dft", "energy_above_hull_meV_per_atom": 22, "magnetic_order": "none"}, "notes_on_the_results": {"notes": ["The free electrons' plasma energy is 2.76 eV (3.1 across c and 1.8 along c). The plasmon is given for light polarised across c, where the crystal conducts best. That polarisation's ε₁ first rises through zero at 0.68 eV, but with an ε₂ of 26 that is too damped to count as a plasmon. The lowest zero that is sharp, or has little loss, is the plasmon at 18.37 eV.", "Up to 8 eV, the mean ε₂ of the transitions between bands has local peaks of 20 at 1.8 eV, 23 at 2.9 eV and 20 at 5.4 eV. For light polarised across c, the ε₂ of the transitions between bands is already over 1 at 0.3 eV, the lowest energy that is looked at, so no onset is given. A clear window, in which it stays under 1 just above the plasmon, is looked for only where the plasmon lies under 5 eV.", "At 633 nm, depending on the polarisation, it reflects 51% across c and 45% along c, a contrast of 6 points.", "The absorption of a small sphere of it in water has no strong, clear peak between 0.5 and 5 eV, but rises to 32 μm² per μm³ by 5 eV. The sphere's plasmon needs ε₁ near −3.5 and a small ε₂.", "From 3.97 eV to 5.03 eV, ε₁ is negative for one polarisation and positive for another, and that is the widest of several such stretches. But to count as hyperbolic it has to be larger in size than ε₂ in both, and no such range is 0.05 eV wide. Within that stretch it comes nearest at 4.40 eV, where ε is −1.9 + 15i across c and 4.1 + 16i along c."]}, "run_times": {"this_property": ["r²SCAN single point with independent-particle optics (6 atoms, 640 k-points, 320-point k-mesh for the optics, 70 bands, k·p interpolation between the k-points): 28 s on 4 vCPUs (AMD EPYC)."]}}